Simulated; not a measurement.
{"formula": "SrCo2Si2", "space_group": "I4/mmm", "property": "band gap", "method": {"name": "HSE06, without phonons or spin–orbit coupling", "program": "dft", "known_error": "In our tests HSE06 closed several narrow gaps, of up to 0.3 eV, and an optical one of 0.75 eV. A zero can also be false where the real crystal has a lower symmetry."}, "structure": {"cell": {"a": 3.905, "c": 10.836}, "sites": [["Sr", "2a", 0, 0, 0], ["Co", "4d", 0, 0.5, 0.25], ["Si", "4e", 0, 0, 0.3516]], "relaxed_in": "r²SCAN", "starting_structure": "a calculated one from the Materials Project"}, "values": {"band_gap_eV": 0.0}, "ground_state": {"method": "r²SCAN", "program": "dft", "energy_above_hull_meV_per_atom": 0, "band_gap_eV": 0.0, "magnetic_order": "none"}, "run_times": {"this_property": ["HSE06 single point with band energies (5 atoms, 243 k-points, bands at 6 k-points): 48 s on 16 vCPUs (Intel Xeon)."]}}